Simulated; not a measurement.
{"formula": "Y2O3", "space_group": "C2/m", "property": "pair of antisites", "of": {"defect": "O and Y on each other's sites", "charge": 0}, "method": {"name": "r²SCAN supercell, relaxed in a fixed cell", "program": "dft", "known_error": "It wasn't checked against measurement; in seven tests a larger cell changed it by up to 0.34 eV, and may change it by more where the two atoms aren't neighbours or leave their sites."}, "notes": ["Only the neutral defect was calculated, though in a crystal with a gap a charged one may cost less.", "An element's sites are numbered in the order in which the structure lists them.", "The remaining notes are on the crystal's structure and ground state.", "A real form can lie above another if it is made at high pressure or temperature. DFT can also misrank two forms, as r²SCAN puts rutile above anatase, and hcp Co above bcc.", "The gap in r²SCAN is typically 20 to 30% too narrow, by our tests."], "caution": "The crystal's structure or ground state is in some doubt; see the notes after the results.", "structure": {"cell": {"a": 13.947, "b": 3.489, "c": 8.613, "beta": 100.2}, "sites": [["Y", "4i", 0.1353, 0, 0.4875], ["Y", "4i", 0.1906, 0, 0.137], ["Y", "4i", 0.4671, 0, 0.1866], ["O", "2a", 0, 0, 0], ["O", "4i", 0.0291, 0, 0.6569], ["O", "4i", 0.2934, 0, 0.3767], ["O", "4i", 0.3254, 0, 0.0302], ["O", "4i", 0.3724, 0, 0.7177]], "relaxed_in": "r²SCAN", "starting_structure": "a calculated one from the Materials Project"}, "values": {"energy_to_exchange_two_nearby_atoms_eV": null}, "ground_state": {"method": "r²SCAN", "program": "dft", "energy_above_hull_meV_per_atom": 34, "magnetic_order": "none"}, "notes_on_the_results": {"notes": ["Its energy isn't settled. Of the 32 atoms over 5.1 Å away, it moves 1 by more than the 0.5 Å that is allowed. The largest such move is O's 0.52 Å, so the supercell may be too small for it, or the crystal unstable. A pair that lies 0.12 eV above the cheapest fails a check. Of the 31 atoms over 5.2 Å away, it moves 1 by more than the 0.5 Å that is allowed. The largest such move is O's 0.60 Å, so the supercell may be too small for it, or the crystal unstable. In a supercell of 90 atoms that repeats every 10.5 Å, the calculation gave 10.83 eV for the exchange of O2–Y2 (4.36 Å). A lone swap's energy in this crystal may be very different, so nothing here counts as a value. A learned potential (PET-OMat) gave DFT its first guess.", "The remaining notes are on the crystal's structure and ground state.", "The crystal lies 34 meV per atom above another structure of this formula, a measured one (COD 1513300) in space group Ia-3."]}, "run_times": {"this_property": ["The learned potential PET-OMat, relaxations of a supercell with an antisite pair, 2 runs (90 atoms): 2.4 min (21 defect positions) and 4.4 min (22 defect positions) on 16 vCPUs (AMD EPYC).", "r²SCAN relaxation in a fixed cell, 28 runs (90 atoms, 9 k-points): from 45 s (6 steps) to 5.0 min (32 steps) on 16 vCPUs (AMD EPYC), summing to 65 min.", "r²SCAN single point, 54 runs (90 atoms): from 43 s (16 k-points) to 1.8 min (9 k-points, spin-polarised) on 16 vCPUs (AMD EPYC), summing to 57 min.", "r²SCAN single point, 2 runs (15 atoms): 17 s (96 k-points) and 20 s (54 k-points) on 4 vCPUs (AMD EPYC).", "Together these used 34 vCPU-hours.", "Its runs, timed or not, include those on the perfect crystal."]}}